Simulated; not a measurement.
{"pair": "Sc–Y", "atomic_numbers": [21, 39], "series": ["Short-range repulsion between Sc and another atom", "Short-range repulsion between Y and another atom"], "about": "The energy of two neutral atoms as they're pushed together, over that of the separate atoms in the same method. It sets how an ion scatters and slows in plasma etching, sputtering and implantation. Each value is that of the lowest electronic state found with the nuclei at rest. A real collision can be too fast to stay in that state, and can eject electrons, and in a solid the neighbours change the last few eV.", "method": "All-electron calculations in PySCF, spin-unrestricted, with scalar relativity (spin-free X2C), Gaussian nuclei, density fitting and no spin–orbit coupling. The basis is Dyall's uncontracted all-electron triple-zeta one, to which we added even-tempered diffuse functions, and d and f functions in its gaps. It has no counterpoise correction. Of the functionals, r²SCAN is the main one, and only ωB97M-V has a term for dispersion.", "search": "At each distance r²SCAN searched the spins and the numbers of filled σ, π, δ and φ orbitals, in the like double-zeta basis, with real orbitals and the symmetry C2v. It moved one electron at a time, tried the neighbouring distances' configurations and orbitals, and tried opposite spins on the two atoms. The other methods ranked up to twelve of its configurations within 2 eV of its lowest, in that basis. Its own lowest few and each of theirs were then run in the triple-zeta basis, where each method gives its lowest. They all start from r²SCAN's orbitals, so they can miss a state that it puts higher or lacks, as where Hartree–Fock would part the two spins further, or slide into another of the same symmetry. No solution's stability was tested, so one may be a saddle point, and too high. For each free atom, up to eight within 2 eV were run in every method. A d-block atom was also run from every high-spin filling of its s and d orbitals, and of their hybrids. Under about 100 eV, Hartree–Fock then made a like search of its own for the pair, and gives the lower of its two results. MP2 and CCSD(T) weren't run on that search's states.", "correlated_methods": "CCSD(T) is unrestricted MP2 in the triple-zeta basis, plus the difference between CCSD(T) and MP2 in the double-zeta one, without its highest empty orbitals. For the pair it's the lowest over the configurations that are lowest in r²SCAN, ωB97M-V or MP2. A run with an amplitude over 0.6 has broken down, and isn't counted, for the pair or for an atom. CCSD(T) also needs the same Hartree–Fock determinant in both bases. So under 100 eV it isn't given where a jump in the difference between their MP2 correlation energies suggests otherwise, as at about 0.2% of points. MP2 and CCSD(T) correlate the outer 32 of the 60 electrons, and are given only at distances where a gap still lies between those and the rest. In MP2 tests of four heavy pairs that freeze shallow shells, that raised the repulsion by up to 4% at 20 to 110 eV, and by up to 16% at a few eV.", "formulas": "ZBL, Kr–C and Molière aren't calculations of this pair. They're the general screened Coulomb formulas that simulators of sputtering and implantation use, with the last two on Firsov's screening length, as in SDTrimSP's manual (Mutzke et al., report IPP 2019-02).", "numerical_checks": "A sample of 89 pairs was searched again, about twice as widely. Atoms with open d shells are the hardest to search, and there is one such atom in 39 of those pairs, and two in 14. Of the sample's 1845 distances, the second search was over 0.05 eV lower at 5 (at worst by 0.08 eV, for Mg–La at 2.2 Å, or 4% of its energy of 2.11 eV), and the first at 4 (at worst by 0.12 eV, for Br–Zr at 2 Å, or 7.1% of its energy of -1.67 eV). At 24 test geometries of 12 pairs, a much finer grid, exact integrals on the same density, and dropping fewer nearly dependent functions each moved r²SCAN's repulsion by at most 0.004 eV, and at most 0.7%.", "lab_check": "This sort of pair hasn't been checked against measurements, which we have only for pairs of noble gases. Pairs of noble gases missed our check against 26 curves of 14 pairs, which were fitted to the scattering of fast beams between 1954 and 1974, and mostly come from one review (Leonas, Sov. Phys. Usp. 15, 266 (1973)). At the middles of those curves, from 0.4 to 78 eV, r²SCAN's closest approach is off by a mean 5.4% (the mark was 5%, the signed mean is +3.7% and the worst 13%), CCSD(T)'s by 5.4% and the ZBL formula's by 9.7%. In its changes between pairs, of a mean 0.61 Å, r²SCAN is off by 21% (the mark was a third), with the right sign in 219 of the 222 over 0.1 Å.", "doubts": ["Some of these results are doubtful; see the notes after them."], "free_atoms_in_r²SCAN": {"Sc": {"spin": 1, "highest_filled_level_eV": -3.69}, "Y": {"spin": 1, "highest_filled_level_eV": -3.2}}, "energies_eV": [{"distance_Å": 0.25, "r²SCAN": 8716.7, "LDA": 8696.6, "PBE0": 8712.9, "ωB97M-V": 8718.3, "Hartree–Fock": 8728.9, "ZBL": 8759.2, "Kr–C": 8700.7, "Molière": 8671.9}, {"distance_Å": 0.3, "r²SCAN": 5745.5, "LDA": 5728.0, "PBE0": 5742.4, "ωB97M-V": 5747.4, "Hartree–Fock": 5756.7, "ZBL": 5696.1, "Kr–C": 5704.9, "Molière": 5876.6}, {"distance_Å": 0.35, "r²SCAN": 3992.0, "LDA": 3976.7, "PBE0": 3990.1, "ωB97M-V": 3994.1, "Hartree–Fock": 4005.4, "ZBL": 3865.1, "Kr–C": 3894.5, "Molière": 4168.2}, {"distance_Å": 0.4, "r²SCAN": 2746.0, "LDA": 2734.4, "PBE0": 2744.3, "ωB97M-V": 2747.6, "Hartree–Fock": 2753.9, "MP2": 2749.7, "CCSD(T)": 2750.8, "ZBL": 2711.4, "Kr–C": 2741.4, "Molière": 3053.6}, {"distance_Å": 0.45, "r²SCAN": 1950.4, "LDA": 1940.8, "PBE0": 1949.4, "ωB97M-V": 1952.1, "Hartree–Fock": 1957.4, "MP2": 1952.9, "CCSD(T)": 1954.1, "ZBL": 1953.7, "Kr–C": 1977.8, "Molière": 2289.9}, {"distance_Å": 0.5, "r²SCAN": 1433.0, "LDA": 1424.9, "PBE0": 1432.6, "ωB97M-V": 1434.9, "Hartree–Fock": 1440.2, "MP2": 1435.0, "CCSD(T)": 1436.4, "ZBL": 1438.9, "Kr–C": 1456.2, "Molière": 1747.2}, {"distance_Å": 0.6, "r²SCAN": 834.1, "LDA": 827.6, "PBE0": 834.2, "ωB97M-V": 836.1, "Hartree–Fock": 842.5, "MP2": 835.3, "CCSD(T)": 837.5, "ZBL": 821.9, "Kr–C": 829.2, "Molière": 1055.2}, {"distance_Å": 0.7, "r²SCAN": 511.2, "LDA": 505.4, "PBE0": 511.3, "ωB97M-V": 512.9, "Hartree–Fock": 520.1, "MP2": 511.7, "CCSD(T)": 514.2, "ZBL": 494.6, "Kr–C": 497.1, "Molière": 658.9}, {"distance_Å": 0.8, "r²SCAN": 319.6, "LDA": 314.7, "PBE0": 319.6, "ωB97M-V": 320.9, "Hartree–Fock": 327.8, "MP2": 320.0, "CCSD(T)": 322.2, "ZBL": 309.4, "Kr–C": 309.9, "Molière": 420.8}, {"distance_Å": 0.9, "r²SCAN": 200.0, "LDA": 195.9, "PBE0": 200.4, "ωB97M-V": 201.9, "Hartree–Fock": 208.9, "MP2": 200.5, "CCSD(T)": 202.8, "ZBL": 199.4, "Kr–C": 198.9, "Molière": 273.3}, {"distance_Å": 1.0, "r²SCAN": 129.1, "LDA": 125.9, "PBE0": 129.5, "ωB97M-V": 131.0, "Hartree–Fock": 136.7, "MP2": 130.1, "CCSD(T)": 131.9, "ZBL": 131.7, "Kr–C": 130.6, "Molière": 179.8}, {"distance_Å": 1.1, "r²SCAN": 84.5, "LDA": 81.51, "PBE0": 84.75, "ωB97M-V": 86.0, "Hartree–Fock": 91.36, "MP2": 85.09, "CCSD(T)": 86.87, "ZBL": 88.81, "Kr–C": 87.29, "Molière": 119.4}, {"distance_Å": 1.2, "r²SCAN": 55.34, "LDA": 52.72, "PBE0": 55.62, "ωB97M-V": 56.82, "Hartree–Fock": 61.86, "MP2": 55.9, "CCSD(T)": 57.66, "ZBL": 60.99, "Kr–C": 59.13, "Molière": 80.03}, {"distance_Å": 1.3, "r²SCAN": 36.44, "LDA": 34.09, "PBE0": 36.74, "ωB97M-V": 37.92, "Hartree–Fock": 42.68, "MP2": 36.95, "CCSD(T)": 38.67, "ZBL": 42.57, "Kr–C": 40.48, "Molière": 54.0}, {"distance_Å": 1.4, "r²SCAN": 23.85, "LDA": 21.72, "PBE0": 24.18, "ωB97M-V": 25.32, "Hartree–Fock": 29.78, "MP2": 24.3, "CCSD(T)": 25.95, "ZBL": 30.17, "Kr–C": 27.95, "Molière": 36.65}, {"distance_Å": 1.5, "r²SCAN": 15.36, "LDA": 13.45, "PBE0": 15.73, "ωB97M-V": 16.82, "Hartree–Fock": 20.81, "MP2": 15.88, "CCSD(T)": 17.32, "ZBL": 21.68, "Kr–C": 19.43, "Molière": 25.0}, {"distance_Å": 1.6, "r²SCAN": 9.685, "LDA": 7.878, "PBE0": 10.1, "ωB97M-V": 10.91, "Hartree–Fock": 14.56, "MP2": 10.17, "CCSD(T)": 11.46, "ZBL": 15.78, "Kr–C": 13.59, "Molière": 17.13}, {"distance_Å": 1.8, "r²SCAN": 3.35, "LDA": 1.524, "PBE0": 3.451, "ωB97M-V": 4.064, "Hartree–Fock": 7.485, "MP2": 3.428, "CCSD(T)": 4.441, "ZBL": 8.647, "Kr–C": 6.736, "Molière": 8.138}, {"distance_Å": 2.0, "r²SCAN": 0.55, "LDA": -0.941, "PBE0": 0.747, "ωB97M-V": 1.319, "Hartree–Fock": 4.13, "MP2": 0.655, "CCSD(T)": 1.477, "ZBL": 4.928, "Kr–C": 3.386, "Molière": 3.913}, {"distance_Å": 2.2, "r²SCAN": -0.516, "LDA": -1.693, "PBE0": -0.16, "ωB97M-V": 0.449, "Hartree–Fock": 2.388, "MP2": -0.269, "CCSD(T)": 0.391, "ZBL": 2.899, "Kr–C": 1.721, "Molière": 1.901}, {"distance_Å": 2.4, "r²SCAN": -0.959, "LDA": -1.869, "PBE0": -0.644, "ωB97M-V": 0.06, "Hartree–Fock": 1.008, "MP2": 0.359, "CCSD(T)": -0.022, "ZBL": 1.749, "Kr–C": 0.882, "Molière": 0.931}], "closest_approach": {"about": "The turning point of a head-on collision with that energy in the centre-of-mass frame, by interpolating each method's energies.", "values": [{"energy_eV": 1, "distance_Å": {"r²SCAN": 1.951, "LDA": 1.829, "PBE0": 1.968, "ωB97M-V": 2.054, "MP2": 1.961, "CCSD(T)": 2.067, "ZBL": 2.631, "Kr–C": 2.362, "Molière": 2.38}, "formulas'_errors_in_%_of_r²SCAN's_distance": {"ZBL": 34.8, "Kr–C": 21.1, "Molière": 22.0}, "of_the_methods_but_Hartree–Fock": {"spread_in_%_of_r²SCAN's_distance": 12.2, "against_ZBL": "all stop the atoms closer together"}}, {"energy_eV": 3, "distance_Å": {"r²SCAN": 1.818, "LDA": 1.734, "PBE0": 1.823, "ωB97M-V": 1.856, "Hartree–Fock": 2.122, "MP2": 1.821, "CCSD(T)": 1.875, "ZBL": 2.187, "Kr–C": 2.036, "Molière": 2.073}, "formulas'_errors_in_%_of_r²SCAN's_distance": {"ZBL": 20.3, "Kr–C": 12.0, "Molière": 14.1}, "of_the_methods_but_Hartree–Fock": {"spread_in_%_of_r²SCAN's_distance": 7.8, "against_ZBL": "all stop the atoms closer together"}}, {"energy_eV": 10, "distance_Å": {"r²SCAN": 1.593, "LDA": 1.557, "PBE0": 1.602, "ωB97M-V": 1.619, "Hartree–Fock": 1.71, "MP2": 1.603, "CCSD(T)": 1.631, "ZBL": 1.75, "Kr–C": 1.687, "Molière": 1.744}, "formulas'_errors_in_%_of_r²SCAN's_distance": {"ZBL": 9.9, "Kr–C": 5.9, "Molière": 9.5}, "of_the_methods_but_Hartree–Fock": {"spread_in_%_of_r²SCAN's_distance": 4.6, "against_ZBL": "all stop the atoms closer together"}}, {"energy_eV": 30, "distance_Å": {"r²SCAN": 1.346, "LDA": 1.329, "PBE0": 1.349, "ωB97M-V": 1.358, "Hartree–Fock": 1.398, "MP2": 1.35, "CCSD(T)": 1.364, "ZBL": 1.402, "Kr–C": 1.381, "Molière": 1.452}, "formulas'_errors_in_%_of_r²SCAN's_distance": {"ZBL": 4.1, "Kr–C": 2.6, "Molière": 7.9}, "of_the_methods_but_Hartree–Fock": {"spread_in_%_of_r²SCAN's_distance": 2.6, "against_ZBL": "all stop the atoms closer together"}}, {"energy_eV": 100, "distance_Å": {"r²SCAN": 1.06, "LDA": 1.053, "PBE0": 1.061, "ωB97M-V": 1.064, "Hartree–Fock": 1.077, "MP2": 1.062, "CCSD(T)": 1.066, "ZBL": 1.069, "Kr–C": 1.066, "Molière": 1.144}, "formulas'_errors_in_%_of_r²SCAN's_distance": {"ZBL": 0.9, "Kr–C": 0.5, "Molière": 7.9}, "of_the_methods_but_Hartree–Fock": {"spread_in_%_of_r²SCAN's_distance": 1.2, "against_ZBL": "all stop the atoms closer together"}}, {"energy_eV": 300, "distance_Å": {"r²SCAN": 0.813, "LDA": 0.81, "PBE0": 0.814, "ωB97M-V": 0.814, "Hartree–Fock": 0.819, "MP2": 0.814, "CCSD(T)": 0.815, "ZBL": 0.807, "Kr–C": 0.807, "Molière": 0.878}, "formulas'_errors_in_%_of_r²SCAN's_distance": {"ZBL": -0.8, "Kr–C": -0.8, "Molière": 7.9}, "of_the_methods_but_Hartree–Fock": {"spread_in_%_of_r²SCAN's_distance": 0.6, "against_ZBL": "all stop the atoms farther apart"}}, {"energy_eV": 1000, "distance_Å": {"r²SCAN": 0.565, "LDA": 0.564, "PBE0": 0.565, "ωB97M-V": 0.565, "Hartree–Fock": 0.567, "MP2": 0.565, "CCSD(T)": 0.566, "ZBL": 0.564, "Kr–C": 0.566, "Molière": 0.611}, "formulas'_errors_in_%_of_r²SCAN's_distance": {"ZBL": -0.2, "Kr–C": 0.1, "Molière": 8.2}, "of_the_methods_but_Hartree–Fock": {"spread_in_%_of_r²SCAN's_distance": 0.3, "against_ZBL": "they disagree on the sign"}}, {"energy_eV": 3000, "distance_Å": {"r²SCAN": 0.3879, "LDA": 0.3873, "PBE0": 0.3878, "ωB97M-V": 0.3879, "Hartree–Fock": 0.3883, "ZBL": 0.3853, "Kr–C": 0.3868, "Molière": 0.403}, "formulas'_errors_in_%_of_r²SCAN's_distance": {"ZBL": -0.7, "Kr–C": -0.3, "Molière": 3.9}, "of_the_methods_but_Hartree–Fock": {"spread_in_%_of_r²SCAN's_distance": 0.2, "against_ZBL": "all stop the atoms farther apart"}}]}, "momentum_transfer_cross_section": {"about": "The classical scattering integral of 1 − cos θ over the impact area, at that energy in the centre-of-mass frame, by our own quadrature. A calculated curve counts only where it's positive, so the pair's attraction is left out. The nuclear stopping is the energy that the moving atom loses to one at rest, integrated over the impact area, and so is that area times half its loss in a head-on collision. It's for the elements' mean masses, and leaves out electronic stopping.", "values": [{"energy_eV": 100, "area_Å²": {"r²SCAN": 4.13, "LDA": 4.08, "PBE0": 4.14, "ωB97M-V": 4.17, "MP2": 4.15, "CCSD(T)": 4.19, "ZBL": 4.24, "Kr–C": 4.2, "Molière": 4.77}, "formulas'_errors_in_%_of_r²SCAN's_area": {"ZBL": 2.6, "Kr–C": 1.6, "Molière": 15.4}, "nuclear_stopping": {"Sc on Y": {"energy_in_the_laboratory_eV": 151, "eV_Å²": {"r²SCAN": 278.0, "ZBL": 285.0}}, "Y on Sc": {"energy_in_the_laboratory_eV": 298, "eV_Å²": {"r²SCAN": 549.0, "ZBL": 563.0}}}}, {"energy_eV": 300, "area_Å²": {"r²SCAN": 2.51, "LDA": 2.49, "PBE0": 2.51, "ωB97M-V": 2.52, "MP2": 2.51, "CCSD(T)": 2.52, "ZBL": 2.49, "Kr–C": 2.49, "Molière": 2.92}, "formulas'_errors_in_%_of_r²SCAN's_area": {"ZBL": -0.8, "Kr–C": -0.7, "Molière": 16.6}, "nuclear_stopping": {"Sc on Y": {"energy_in_the_laboratory_eV": 452, "eV_Å²": {"r²SCAN": 505.0, "ZBL": 501.0}}, "Y on Sc": {"energy_in_the_laboratory_eV": 893, "eV_Å²": {"r²SCAN": 999.0, "ZBL": 991.0}}}}, {"energy_eV": 1000, "area_Å²": {"r²SCAN": 1.29, "LDA": 1.28, "PBE0": 1.29, "ωB97M-V": 1.29, "MP2": 1.29, "CCSD(T)": 1.29, "ZBL": 1.27, "Kr–C": 1.27, "Molière": 1.51}, "formulas'_errors_in_%_of_r²SCAN's_area": {"ZBL": -1.9, "Kr–C": -1.3, "Molière": 16.8}, "nuclear_stopping": {"Sc on Y": {"energy_in_the_laboratory_eV": 1506, "eV_Å²": {"r²SCAN": 868.0, "ZBL": 851.0}}, "Y on Sc": {"energy_in_the_laboratory_eV": 2978, "eV_Å²": {"r²SCAN": 1720.0, "ZBL": 1680.0}}}}, {"energy_eV": 3000, "area_Å²": {"r²SCAN": 0.624, "LDA": 0.622, "PBE0": 0.624, "ωB97M-V": 0.625, "ZBL": 0.621, "Kr–C": 0.627, "Molière": 0.709}, "formulas'_errors_in_%_of_r²SCAN's_area": {"ZBL": -0.5, "Kr–C": 0.4, "Molière": 13.6}, "nuclear_stopping": {"Sc on Y": {"energy_in_the_laboratory_eV": 4517, "eV_Å²": {"r²SCAN": 1260.0, "ZBL": 1250.0}}, "Y on Sc": {"energy_in_the_laboratory_eV": 8933, "eV_Å²": {"r²SCAN": 2490.0, "ZBL": 2480.0}}}}]}, "electronic_states": {"about": "In r²SCAN. The screening is the energy as a share of the bare nuclei's repulsion. The spin is the excess of electrons with one spin over those with the other, or 2S. Where S² is well over S(S + 1), the determinant mixes several spin states, and its spin needn't be the true ground state's. Other methods' spins are given where their lowest configuration's differs. A dipole is positive if the second atom's end is. The next configuration's energy is over the lowest's, and is given only where one that was run lies within 1 eV. It has to differ in its numbers of σ, π, δ or φ electrons, or of doubly filled orbitals.", "values": [{"distance_Å": 0.25, "screening": 0.185, "electrons": "24 σ, 25 π, 11 δ", "spin": 2, "S²": 2.01, "highest_filled_level_eV": -3.49, "dipole_D": 2.48, "spin_in_other_methods": {"Hartree–Fock": 4}, "next_configuration_eV": 0.97, "starts_tried": 21}, {"distance_Å": 0.3, "screening": 0.146, "electrons": "25 σ, 25 π, 10 δ", "spin": 4, "S²": 6.0, "highest_filled_level_eV": -4.27, "dipole_D": 1.51, "next_configuration_eV": 0.41, "starts_tried": 26}, {"distance_Å": 0.35, "screening": 0.118, "electrons": "26 σ, 26 π, 8 δ", "spin": 2, "S²": 2.08, "highest_filled_level_eV": -3.8, "dipole_D": 3.31, "next_configuration_eV": 0.4, "starts_tried": 19}, {"distance_Å": 0.4, "screening": 0.0931, "electrons": "26 σ, 26 π, 8 δ", "spin": 2, "S²": 2.07, "highest_filled_level_eV": -3.49, "dipole_D": 2.17, "next_configuration_eV": 0.3, "starts_tried": 17}, {"distance_Å": 0.45, "screening": 0.0744, "electrons": "26 σ, 26 π, 8 δ", "spin": 2, "S²": 2.06, "highest_filled_level_eV": -3.54, "dipole_D": 1.88, "next_configuration_eV": 0.4, "starts_tried": 16}, {"distance_Å": 0.5, "screening": 0.0608, "electrons": "26 σ, 26 π, 8 δ", "spin": 2, "S²": 2.06, "highest_filled_level_eV": -3.74, "dipole_D": 1.7, "next_configuration_eV": 0.8, "starts_tried": 16}, {"distance_Å": 0.6, "screening": 0.0424, "electrons": "25 σ, 27 π, 8 δ", "spin": 2, "S²": 2.01, "highest_filled_level_eV": -3.81, "dipole_D": 1.99, "next_configuration_eV": 0.21, "starts_tried": 16}, {"distance_Å": 0.7, "screening": 0.0303, "electrons": "24 σ, 28 π, 8 δ", "spin": 0, "S²": 0.0, "highest_filled_level_eV": -4.3, "dipole_D": 2.37, "spin_in_other_methods": {"Hartree–Fock": 2}, "next_configuration_eV": 0.67, "starts_tried": 9}, {"distance_Å": 0.8, "screening": 0.0217, "electrons": "25 σ, 27 π, 8 δ", "spin": 2, "S²": 2.01, "highest_filled_level_eV": -4.46, "dipole_D": 1.74, "spin_in_other_methods": {"LDA": 0, "PBE0": 0, "ωB97M-V": 0, "MP2": 0, "CCSD(T)": 0}, "next_configuration_eV": 0.01, "starts_tried": 14}, {"distance_Å": 0.9, "screening": 0.0153, "electrons": "26 σ, 26 π, 8 δ", "spin": 2, "S²": 2.01, "highest_filled_level_eV": -4.8, "dipole_D": 0.92, "next_configuration_eV": 0.94, "starts_tried": 21}, {"distance_Å": 1.0, "screening": 0.0109, "electrons": "27 σ, 26 π, 7 δ", "spin": 4, "S²": 6.01, "highest_filled_level_eV": -4.37, "dipole_D": 0.21, "next_configuration_eV": 0.67, "starts_tried": 22}, {"distance_Å": 1.1, "screening": 0.00788, "electrons": "28 σ, 26 π, 6 δ", "spin": 4, "S²": 6.01, "highest_filled_level_eV": -4.08, "dipole_D": 0.11, "next_configuration_eV": 0.8, "starts_tried": 24}, {"distance_Å": 1.2, "screening": 0.00563, "electrons": "28 σ, 26 π, 6 δ", "spin": 4, "S²": 6.01, "highest_filled_level_eV": -3.8, "dipole_D": 0.25, "next_configuration_eV": 0.87, "starts_tried": 26}, {"distance_Å": 1.3, "screening": 0.00402, "electrons": "28 σ, 26 π, 6 δ", "spin": 4, "S²": 6.01, "highest_filled_level_eV": -3.1, "dipole_D": 0.19, "next_configuration_eV": 0.78, "starts_tried": 24}, {"distance_Å": 1.4, "screening": 0.00283, "electrons": "28 σ, 26 π, 6 δ", "spin": 4, "S²": 6.01, "highest_filled_level_eV": -2.65, "dipole_D": 0.1, "next_configuration_eV": 0.54, "starts_tried": 23}, {"distance_Å": 1.5, "screening": 0.00195, "electrons": "28 σ, 26 π, 6 δ", "spin": 4, "S²": 6.01, "highest_filled_level_eV": -2.37, "dipole_D": 0.06, "next_configuration_eV": 0.36, "starts_tried": 22}, {"distance_Å": 1.6, "screening": 0.00131, "electrons": "28 σ, 26 π, 6 δ", "spin": 4, "S²": 6.02, "highest_filled_level_eV": -2.23, "dipole_D": 0.11, "spin_in_other_methods": {"LDA": 0, "ωB97M-V": 0, "MP2": 0, "CCSD(T)": 0}, "next_configuration_eV": 0.2, "starts_tried": 21}, {"distance_Å": 1.8, "screening": 0.000511, "electrons": "28 σ, 28 π, 4 δ", "spin": 0, "S²": 0.0, "highest_filled_level_eV": -2.29, "dipole_D": -0.37, "spin_in_other_methods": {"Hartree–Fock": 4}, "next_configuration_eV": 0.06, "starts_tried": 26}, {"distance_Å": 2.0, "screening": 9.32e-05, "electrons": "28 σ, 28 π, 4 δ", "spin": 0, "S²": 0.0, "highest_filled_level_eV": -2.65, "dipole_D": 0.18, "next_configuration_eV": 0.07, "starts_tried": 24}, {"distance_Å": 2.2, "screening": -9.63e-05, "electrons": "29 σ, 26 π, 5 δ", "spin": 4, "S²": 6.06, "highest_filled_level_eV": -2.81, "dipole_D": 0.19, "spin_in_other_methods": {"LDA": 0, "PBE0": 0, "ωB97M-V": 0, "Hartree–Fock": 0, "MP2": 0, "CCSD(T)": 0}, "next_configuration_eV": 0.05, "starts_tried": 21}, {"distance_Å": 2.4, "screening": -0.000195, "electrons": "29 σ, 26 π, 5 δ", "spin": 4, "S²": 6.2, "highest_filled_level_eV": -2.68, "dipole_D": 1.72, "spin_in_other_methods": {"Hartree–Fock": 2}, "next_configuration_eV": 0.05, "starts_tried": 23}]}, "convergence_with_the_basis": [{"distance_Å": 0.4, "r²SCAN_eV": {"double_zeta": 2766.1, "triple_zeta": 2746.0, "quadruple_zeta": 2744.0}, "triple_over_quadruple_in_%": 0.1}, {"distance_Å": 0.8, "r²SCAN_eV": {"double_zeta": 323.7, "triple_zeta": 319.6, "quadruple_zeta": 318.7}, "triple_over_quadruple_in_%": 0.3}, {"distance_Å": 1.4, "r²SCAN_eV": {"double_zeta": 24.41, "triple_zeta": 23.85, "quadruple_zeta": 23.69}, "triple_over_quadruple_in_%": 0.7}, {"distance_Å": 1.8, "r²SCAN_eV": {"double_zeta": 3.438, "triple_zeta": 3.35, "quadruple_zeta": 3.336}, "triple_over_quadruple_in_%": 0.4}], "against_VASP": {"about": "How close VASP's PAW files can come. These are other runs than those above: r²SCAN without spin and with Fermi smearing of 0.3 eV, for the pair and its atoms, so that both codes treat spin and occupations alike. The values are free energies. VASP had its PBE-made files, a cubic box of 11 Å and the stated cutoff. Its error is against PySCF with all electrons, and includes those of its frozen cores, its overlapping spheres, its cutoff and its box, and that of PySCF's basis. The box's reached 3.5% in tests with Cs, at 3 eV. VASP's error is given as a percentage only where the all-electron repulsion is over 3 eV. A null is a run that didn't converge or finish, as VASP's may not where its spheres overlap far.", "values": [{"distance_Å": 0.9, "all_electrons_eV": 200.3, "VASP_eV": {"Sc and Y_sv at 400 eV": 101.7, "Sc_sv and Y_sv at 400 eV": 240.9, "Sc_sv_GW and Y_sv_GW at 900 eV": 203.6}, "error_in_%": {"Sc and Y_sv at 400 eV": -49.2, "Sc_sv and Y_sv at 400 eV": 20.3, "Sc_sv_GW and Y_sv_GW at 900 eV": 1.6}}, {"distance_Å": 1.0, "all_electrons_eV": 129.7, "VASP_eV": {"Sc and Y_sv at 400 eV": 71.28, "Sc_sv and Y_sv at 400 eV": 161.1, "Sc_sv_GW and Y_sv_GW at 900 eV": 132.6}, "error_in_%": {"Sc and Y_sv at 400 eV": -45.0, "Sc_sv and Y_sv at 400 eV": 24.3, "Sc_sv_GW and Y_sv_GW at 900 eV": 2.3}}, {"distance_Å": 1.1, "all_electrons_eV": 85.12, "VASP_eV": {"Sc and Y_sv at 400 eV": 51.82, "Sc_sv and Y_sv at 400 eV": 108.9, "Sc_sv_GW and Y_sv_GW at 900 eV": 86.27}, "error_in_%": {"Sc and Y_sv at 400 eV": -39.1, "Sc_sv and Y_sv at 400 eV": 27.9, "Sc_sv_GW and Y_sv_GW at 900 eV": 1.4}}, {"distance_Å": 1.2, "all_electrons_eV": 56.05, "VASP_eV": {"Sc and Y_sv at 400 eV": 39.09, "Sc_sv and Y_sv at 400 eV": 73.56, "Sc_sv_GW and Y_sv_GW at 900 eV": 56.27}, "error_in_%": {"Sc and Y_sv at 400 eV": -30.3, "Sc_sv and Y_sv at 400 eV": 31.2, "Sc_sv_GW and Y_sv_GW at 900 eV": 0.4}}, {"distance_Å": 1.3, "all_electrons_eV": 37.02, "VASP_eV": {"Sc and Y_sv at 400 eV": 29.4, "Sc_sv and Y_sv at 400 eV": 48.7, "Sc_sv_GW and Y_sv_GW at 900 eV": 36.92}, "error_in_%": {"Sc and Y_sv at 400 eV": -20.6, "Sc_sv and Y_sv at 400 eV": 31.5, "Sc_sv_GW and Y_sv_GW at 900 eV": -0.3}}, {"distance_Å": 1.4, "all_electrons_eV": 24.25, "VASP_eV": {"Sc and Y_sv at 400 eV": 21.12, "Sc_sv and Y_sv at 400 eV": 31.05, "Sc_sv_GW and Y_sv_GW at 900 eV": 24.08}, "error_in_%": {"Sc and Y_sv at 400 eV": -12.9, "Sc_sv and Y_sv at 400 eV": 28.0, "Sc_sv_GW and Y_sv_GW at 900 eV": -0.7}}, {"distance_Å": 1.5, "all_electrons_eV": 15.59, "VASP_eV": {"Sc and Y_sv at 400 eV": 14.33, "Sc_sv and Y_sv at 400 eV": 18.95, "Sc_sv_GW and Y_sv_GW at 900 eV": 15.42}, "error_in_%": {"Sc and Y_sv at 400 eV": -8.1, "Sc_sv and Y_sv at 400 eV": 21.6, "Sc_sv_GW and Y_sv_GW at 900 eV": -1.1}}, {"distance_Å": 1.6, "all_electrons_eV": 9.686, "VASP_eV": {"Sc and Y_sv at 400 eV": 9.168, "Sc_sv and Y_sv at 400 eV": 11.09, "Sc_sv_GW and Y_sv_GW at 900 eV": 9.553}, "error_in_%": {"Sc and Y_sv at 400 eV": -5.3, "Sc_sv and Y_sv at 400 eV": 14.5, "Sc_sv_GW and Y_sv_GW at 900 eV": -1.4}}, {"distance_Å": 1.8, "all_electrons_eV": 3.049, "VASP_eV": {"Sc and Y_sv at 400 eV": 2.913, "Sc_sv and Y_sv at 400 eV": 3.252, "Sc_sv_GW and Y_sv_GW at 900 eV": 2.984}, "error_in_%": {"Sc and Y_sv at 400 eV": -4.5, "Sc_sv and Y_sv at 400 eV": 6.6, "Sc_sv_GW and Y_sv_GW at 900 eV": -2.1}}, {"distance_Å": 2.0, "all_electrons_eV": 0.302, "VASP_eV": {"Sc and Y_sv at 400 eV": 0.19, "Sc_sv and Y_sv at 400 eV": 0.403, "Sc_sv_GW and Y_sv_GW at 900 eV": 0.27}}, {"distance_Å": 2.2, "all_electrons_eV": -0.749, "VASP_eV": {"Sc and Y_sv at 400 eV": -0.868, "Sc_sv and Y_sv at 400 eV": -0.681, "Sc_sv_GW and Y_sv_GW at 900 eV": -0.763}}]}, "notes_on_the_results": {"doubts": ["At 2.4 Å a coupled-cluster amplitude is over 0.25, so one determinant describes the pair poorly, and MP2 and CCSD(T) are less sure there."]}, "run_times": ["a free atom's levels in PySCF, in r²SCAN and then Hartree–Fock, to choose its frozen core, 2 runs (1 atoms): 4 to 15 s each on 16 vCPUs (AMD EPYC).", "all-electron runs of a free atom in PySCF: a search of its configurations in r²SCAN, and then LDA, PBE0, ωB97M-V, Hartree–Fock, MP2 and CCSD(T), 2 runs (1 atoms): 42 to 235 s each on 16 vCPUs (AMD EPYC).", "all-electron runs of the pair at each distance in PySCF: a search of its configurations in r²SCAN, and then LDA, PBE0, ωB97M-V, Hartree–Fock, MP2 and CCSD(T) (2 atoms): 10,367 s on 32 vCPUs (Intel Xeon).", "a search of the pair's configurations, in all-electron Hartree–Fock in PySCF (2 atoms): 3,369 s on 16 vCPUs (AMD EPYC).", "all-electron runs of a free atom in PySCF, from each high-spin filling of its s and d orbitals: r²SCAN, LDA, PBE0, ωB97M-V, Hartree–Fock, MP2 and CCSD(T), 2 runs (1 atoms): 57 to 171 s each on 16 vCPUs (AMD EPYC).", "all-electron r²SCAN single points without spin in PySCF, of the pair and its atoms (2 atoms): 180 s on 16 vCPUs (AMD EPYC)."]}